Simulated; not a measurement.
{"what": "Modifying a surface, as before an etch: NH₂ replaced by F, on GaN(10-10), with one NH₂ on each top Ga and one H on each top N", "coverage": "2 exchanges in the cell, which is 2.0 per nm², or 1/3 for each (1×1) cell of the unreconstructed face", "series": "The coverage changes, through 1, 2, 4 and 6 in the cell.", "method": "Plane-wave PAW DFT in our DFT code, with a smooth cutoff centred on 570 eV, a Γ-centred 2×2 mesh, a dipole correction, and Gaussian smearing of 0.02 eV, extrapolated to zero. Slabs and gases were relaxed in r²SCAN+rVV10. RPBE, rev-vdW-DF2 and HSE06 are single points on the r²SCAN+rVV10 structures and lattice, and of those only rev-vdW-DF2 has dispersion. The cell keeps the untreated lattice, so a modified layer can be strained. Energies have no zero-point, thermal or spin–orbit terms, and none is a barrier. Each slab's energy had a search for lower electronic states, spin-polarised ones included (a lighter one in HSE06). Each gas is the lowest of a few shapes, in each functional's own lowest spin, which needn't be the measured ground state.", "starting_surface": "Ga₄₈H₃₆N₆₀, over 98.6 Å². The slab was cut from the bulk crystal, with 4 bilayers and the same ending on its back. That and the lowest 2 bilayers are held. The best arrangements from annealing with the learned potential PET-MAD-S were at most 0.01 eV lower in DFT.", "search": "Basin hopping with short anneals, on the learned potentials PET-MAD-XS and PET-MAD-S (1.6), which have no spin, tried 5,386 structures, with the added atoms on the surface, in its bonds and beneath it. The lowest structures on like materials and with other added elements were also tried here, first on a learned potential. The surface's own atoms could move, but none was added or lost beyond the exchange, which fixes only the net composition. A structure didn't count if a molecule had come off (but for a hydride that hydrogen bonds hold), if two like added atoms had bonded, if one lay among the held atoms, or if it stood over 6 Å above the starting top. DFT calculated 13 of them and relaxed 9, with PET-MAD-S choosing the optimiser's steps. The lowest in this cell needn't be the real surface's form, nor one that it can reach.", "known_errors": "This surface's values haven't been checked against measurements. On elemental metals, r²SCAN+rVV10 overbound 14 measured adatoms by a mean 12% of their bonds (0.41 eV), and RPBE erred by 5%. Against nine measured enthalpies of reactions among main-group gases, the bare electronic energies were off by a mean 2% (0.16 eV) in r²SCAN+rVV10, 8% in RPBE, 5% in rev-vdW-DF2 and 2% in HSE06. Against four of tungsten's fluorides, which also lack spin–orbit coupling, r²SCAN+rVV10 overbound by a mean 7% (0.9 eV). Removal energies haven't been checked against measurements, and aren't etch rates. They can jump by several eV between coverages, with how well the hole heals. Of about 1,600 whose remaining atoms another calculation also reached, a fifth were over 10% lower with the rest in its lowest known form. RPBE's removal energies can be far below the others'. In one test each on Si, TiN and HfO₂, relaxing the slabs in RPBE at its own volume raised them by 1, 5 and 19% (up to 0.65 eV), which closed under a fifth of that difference. A second search, twice as hard and from another seed, ended over 0.05 eV a cell above or below the first in 3 of 78 plain overlayers, and in 33 of 76 rebuilt layers. Those 33 differed by a median 3% of the mean reaction energy (0.04 eV), and four by over 10%. On the same structures and one k-point, VASP differed from our DFT code by a mean 0.7% in both 173 reaction energies (0.01 eV) and 100 removal energies (0.03 eV).", "lowest_structure_in_r²SCAN+rVV10": "The added atoms lie on the surface, and break none of its back bonds.", "reaction_energies_eV (negative is downhill)": [{"reaction": "NH₂(surface) + HF(g) → F(surface) + NH₃(g)", "mean_from_the_starting_surface": {"r²SCAN+rVV10": -0.97, "RPBE": -1.1, "rev-vdW-DF2": -0.91, "HSE06": -1.0}, "methods_on_its_sign": "they agree", "mean_from_1_to_2_in_the_cell": {"r²SCAN+rVV10": -0.98, "RPBE": -1.1, "rev-vdW-DF2": -0.92, "HSE06": -1.01}}, {"reaction": "NH₂(surface) + 1/2 F₂(g) → F(surface) + 1/2 N₂(g) + H₂(g)", "mean_from_the_starting_surface": {"r²SCAN+rVV10": -2.79, "RPBE": -2.99, "rev-vdW-DF2": -2.78, "HSE06": -2.8}, "methods_on_its_sign": "they agree"}], "the_modified_layer": {"about": "All in r²SCAN+rVV10, as means over each group. For the surface's own atoms, two numbers are the values before and after the modification. Bonds are judged by distance. A back bond joins two of the starting surface's atoms, other than H and terminal groups, and counts as broken once it's 25% longer or another atom has gone into it. ICOHP (more negative for a stronger covalent bond, and not a bond energy) and the bond order ICOBI come from our DFT code's own, still provisional projection, and compare only between bonds of the same elements. Bader's charges are left out where their basins are in doubt. Löwdin's depend on the projection, and show only trends.", "added_atoms": [{"atoms": "2 F, bonded to 1 Ga", "height_over_those_Å": 1.68, "Bader_charge_e": -0.78, "Löwdin_charge_e": -0.53, "F–Ga": {"length_Å": 1.803, "ICOHP_eV": -6.54, "ICOBI": 0.59}}], "lowest_and_highest_added_atom_over_the_starting_top_Å": [-0.89, -0.87], "mean_distance_to_the_nearest_like_added_atom_Å": {"F": 6.04}, "the_surface's_atoms": [{"atoms": "2 Ga, bonded to 1 F of the added atoms", "rise_Å": -0.1, "Bader_charge_e": [1.69, 1.78], "change_of_Löwdin_charge_e": 0.13, "back_bonds_an_atom": {"before": 3.0, "kept": 3.0}, "kept_back_bonds": {"to": "N", "length_Å": [1.954, 1.926], "ICOHP_eV": [-5.46, -5.78], "ICOBI": [0.643, 0.67]}}], "broken_back_bonds_in_the_cell": 0}, "levels_eV": {"about": "The edges are the highest filled and lowest empty levels on the mesh, from the vacuum over the top face. The whole slab's are often states of its untreated back, so the upper half's take only levels with a third or more of their weight above about the starting slab's middle, and can jump by 1 eV or more as a level crosses that share. They are a thin slab's, which may be surface states, and aren't the bulk's ionisation energy or electron affinity.", "edges": {"r²SCAN+rVV10": {"before": {"whole_slab": [-5.07, -2.49], "upper_half": [-5.35, -2.49]}, "after": {"whole_slab": [-5.7, -3.11], "upper_half": [-5.97, -3.11]}}, "HSE06": {"before": {"whole_slab": [-5.7, -2.14], "upper_half": [-5.94, -2.14]}, "after": {"whole_slab": [-6.35, -2.78], "upper_half": [-6.6, -2.78]}}}, "rise_of_the_vacuum_level_over_the_held_atoms'_potential": {"r²SCAN+rVV10": 0.63, "RPBE": 0.6, "rev-vdW-DF2": 0.61, "HSE06": 0.65}}, "other_structures": {"others_that_r²SCAN+rVV10_relaxed_to_within_0.01_to_0.2_eV_a_cell": 3, "some_with_other_sites_or_bonds (which needn't be the next lowest)": [{"r²SCAN+rVV10_energy_above_this_one_eV_a_cell": 1.49, "added_atoms": "2 F bonded to 1 Ga. Broken bonds of the surface's own: 2. New ones: 2."}]}, "structure": {"about": "Relaxed in r²SCAN+rVV10, in Cartesian Å, and without its 96 deepest atoms.", "cell": [[10.845, 0.0, 0.0], [-4.937, 9.095, 0.0], [0.0, 0.0, 34.0]], "added": ["F -2.02 7.02 15.19", "F 3.30 3.95 15.17"], "others": ["H 8.01 1.27 16.07", "H -0.05 2.66 16.05", "H 5.35 5.07 15.85", "H 0.03 8.09 15.85", "H 6.81 5.86 15.84", "H 1.58 8.69 15.83", "H 1.50 2.84 15.64", "H 9.55 1.03 15.62", "N 8.59 0.86 15.35", "N 0.63 2.42 15.34", "N 6.17 5.30 15.29", "N 0.84 8.27 15.27", "H 4.33 2.03 14.44", "H 1.52 0.51 14.44", "H 4.61 8.08 14.44", "H -0.94 5.07 14.44", "H 1.81 6.61 14.41", "H 7.08 3.61 14.40", "Ga 5.77 6.02 13.61", "Ga 0.51 9.05 13.61", "Ga 8.24 1.49 13.61", "Ga 0.19 3.01 13.61", "N 4.51 1.68 13.50", "Ga -2.30 7.56 13.50", "Ga 2.96 4.54 13.50", "N 4.83 7.74 13.49", "N 1.71 0.17 13.49", "N -0.76 4.73 13.49", "N 7.30 3.20 13.48", "N 2.04 6.23 13.48", "N -0.92 1.72 12.64", "N 7.12 0.20 12.64", "N 7.44 6.26 12.62", "N 1.86 3.22 12.62", "N 4.66 4.74 12.62", "Ga 10.83 0.02 12.62", "N -0.60 7.78 12.62", "Ga 3.11 7.60 12.62", "Ga 2.79 1.53 12.61", "Ga 5.58 3.04 12.61", "Ga 8.36 4.55 12.61", "Ga 0.32 6.08 12.61"]}, "run_times": ["r²SCAN+rVV10 relaxation of the starting surface in our DFT code, with other functionals' single points (144 atoms): 1,325 s on 16 vCPUs (Intel Xeon).", "r²SCAN+rVV10 relaxations of a gas in our DFT code, with other functionals' single points, 5 runs (2 to 4 atoms): 29 to 1,851 s each on 8 vCPUs (AMD EPYC).", "r²SCAN+rVV10 relaxations with the treatment undone, in our DFT code (144 atoms): 1,412 s on 16 vCPUs (Intel Xeon).", "HSE06 single points in our DFT code, from r²SCAN+rVV10's states, 2 runs (140 to 144 atoms): 40 to 49 s each on one H100.", "basin hopping on the learned potentials PET-MAD-XS and PET-MAD-S (1.6), 2 runs (140 atoms): 1,453 to 1,841 s each on 16 vCPUs (AMD EPYC, Intel Xeon).", "r²SCAN+rVV10 relaxations of a coverage's candidates in our DFT code, with other functionals' single points (140 atoms): 2,422 s on 16 vCPUs (AMD EPYC).", "relaxations with a learned potential, and not DFT, 3 runs (140 atoms): 1 s each on one shared H100.", "a look for atoms to remove, on the learned potential PET-MAD-S (1.6): 3 s on 16 vCPUs (Intel Xeon)."]}